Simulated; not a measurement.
{"series": "addition to dangling bonds, as the reaction changes (crystal: diamond; face: (110); cover of the other sites: H; other atom's group: H; at a bare C atom)", "what_changes": "the reaction", "about": "These values are gathered from the members' own records, and the series may have further members that aren't given here. A pair of members is compared in the methods that have both. The methods disagree on it if two put it in opposite orders, each by more than any stated margin, and it's otherwise too close to tell if one is within that margin. Signs are counted likewise. A percentage is null where the mean size is within the margin. Agreement between methods doesn't show that they're right.", "quantities": [{"quantity": "the largest rise on the whole way from the reactants to the products, any desorption included, in eV", "methods_and_checks": ["Plane-wave PAW DFT on slabs in the DFT code, with no zero-point terms. A learned potential proposed the structures, r²SCAN+rVV10 converged them, and any other method is a single point on those. This sort of step missed our check against measurements. Against the measured activation energy of acetylene's sticking on Si(001), with zero-point terms added and the lowest of our mechanisms, r²SCAN+rVV10 was 0.50 eV too low (311% of its size). On the same structures the error was 0.48 eV (302%) in HSE06-D3(BJ), 0.41 eV (255%) in rev-vdW-DF2, 0.01 eV (6%) in RPBE. An apparent activation energy of sticking is only a rough measure of the saddle's energy from the gas. RPBE has no dispersion term, so can put a state that dispersion binds, as it does a large adsorbed molecule, far too high. The methods' agreement is therefore also counted without it. A value “on a cluster” is a hybrid's on the slab, corrected to the named method on a cluster that is cut from it, and so isn't independent of that hybrid's."], "members": [{"member": "C₂H₄(g) → C₂H₄*", "r²SCAN+rVV10": 0.55, "CCSD(T) on a cluster": 0.65, "HSE06-D3(BJ)": 0.6, "rev-vdW-DF2": 0.53, "RPBE": 1.06, "ωB97M-V": 0.7}, {"member": "SiH₂(g) → SiH₂*", "note": "No saddle was found. Its own record lists a doubt.", "r²SCAN+rVV10": 0.0}]}, {"quantity": "the reaction energy, in eV", "methods_and_checks": ["Plane-wave PAW DFT on slabs in the DFT code, with no zero-point terms. A learned potential proposed the structures, r²SCAN+rVV10 converged them, and any other method is a single point on those. This sort of step missed our check against measurements. Against the measured activation energy of acetylene's sticking on Si(001), with zero-point terms added and the lowest of our mechanisms, r²SCAN+rVV10 was 0.50 eV too low (311% of its size). On the same structures the error was 0.48 eV (302%) in HSE06-D3(BJ), 0.41 eV (255%) in rev-vdW-DF2, 0.01 eV (6%) in RPBE. An apparent activation energy of sticking is only a rough measure of the saddle's energy from the gas. RPBE has no dispersion term, so can put a state that dispersion binds, as it does a large adsorbed molecule, far too high. The methods' agreement is therefore also counted without it. A value “on a cluster” is a hybrid's on the slab, corrected to the named method on a cluster that is cut from it, and so isn't independent of that hybrid's."], "members": [{"member": "C₂H₄(g) → C₂H₄*", "r²SCAN+rVV10": -0.06, "CCSD(T) on a cluster": -0.11, "HSE06-D3(BJ)": -0.13, "rev-vdW-DF2": 0.04, "RPBE": 0.87, "ωB97M-V": -0.11}, {"member": "SiH₂(g) → SiH₂*", "note": "Its own record lists a doubt.", "r²SCAN+rVV10": -2.37, "CCSD(T) on a cluster": -2.24, "HSE06-D3(BJ)": -2.47, "rev-vdW-DF2": -2.23, "RPBE": -1.55, "ωB97M-V": -2.18}], "agreement": {"margin": 0.03, "all methods but CCSD(T) on a cluster and RPBE": {"on_each_member's_sign": {"agree": 1, "disagree": 1}, "on_each_pair's_order": {"agree": 1, "disagree": 0}}, "all methods": {"on_each_member's_sign": {"agree": 1, "disagree": 1}, "on_each_pair's_order": {"agree": 1, "disagree": 0}}, "HSE06-D3(BJ) against r²SCAN+rVV10": {"on_each_member's_sign": {"agree": 2, "disagree": 0}, "on_each_pair's_order": {"agree": 1, "disagree": 0}, "mean_difference": -0.085, "mean_absolute_difference_as_percent_of_the_mean_size": 7.0, "mean_absolute_difference_in_changes_between_members_as_percent_of_their_mean_size": 1.3}, "rev-vdW-DF2 against r²SCAN+rVV10": {"on_each_member's_sign": {"agree": 1, "disagree": 1}, "on_each_pair's_order": {"agree": 1, "disagree": 0}, "mean_difference": 0.12, "mean_absolute_difference_as_percent_of_the_mean_size": 9.9, "mean_absolute_difference_in_changes_between_members_as_percent_of_their_mean_size": 1.7}, "ωB97M-V against r²SCAN+rVV10": {"on_each_member's_sign": {"agree": 2, "disagree": 0}, "on_each_pair's_order": {"agree": 1, "disagree": 0}, "mean_difference": 0.07, "mean_absolute_difference_as_percent_of_the_mean_size": 9.9, "mean_absolute_difference_in_changes_between_members_as_percent_of_their_mean_size": 10.4}, "CCSD(T) on a cluster against r²SCAN+rVV10": {"on_each_member's_sign": {"agree": 2, "disagree": 0}, "on_each_pair's_order": {"agree": 1, "disagree": 0}, "mean_difference": 0.04, "mean_absolute_difference_as_percent_of_the_mean_size": 7.4, "mean_absolute_difference_in_changes_between_members_as_percent_of_their_mean_size": 7.8}, "RPBE against r²SCAN+rVV10": {"on_each_member's_sign": {"agree": 1, "disagree": 1}, "on_each_pair's_order": {"agree": 1, "disagree": 0}, "mean_difference": 0.875, "mean_absolute_difference_as_percent_of_the_mean_size": 72.0, "mean_absolute_difference_in_changes_between_members_as_percent_of_their_mean_size": 4.8}}}]}